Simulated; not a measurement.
{"formula": "NaCeP4O12", "space_group": "P2_1/c", "property": "refractive index and optical absorption", "method": {"name": "r²SCAN+U by independent particles, moved to HSE06's gap, without excitons, local fields, phonons or spin–orbit coupling", "program": "dft", "known_error": "We have no test on magnets, and in our tests on 54 other crystals with direct gaps over 1.2 eV, it missed the refractive index measured below the gap by 3% on average."}, "notes": ["Spin–orbit coupling, which is left out, splits a partly filled f shell, and may change the gap and this spectrum markedly.", "The onsets share the error of HSE06's gap. We have no test on such magnets, and in our tests on 44 magnetic insulators of 3d metals HSE06 missed the measured gap by 0.7 eV on average.", "Coordinates of k are in the reciprocal axes of the conventional cell.", "The remaining notes are on the crystal's structure and ground state.", "In our tests on UO₂, CeO₂ and CeF₃, the gap in r²SCAN+U was about 1 to 3 eV too narrow (against the measured gaps in Chen and Kaltsoyannis, J. Phys. Chem. C 126, 11426, 2022; Lukens et al., Chemical Science, 2023; and Itoh et al., Journal of Luminescence, 2009).", "r²SCAN+U can choose the wrong magnetic order, or give one to a crystal that really has none."], "caution": "Some of these results are doubtful; see the notes after them.", "values": {"refractive_index_at_long_wavelengths": 1.55, "electronic_permittivity": 2.41, "refractive_index_at_589_nm": 1.56, "refractive_index_at_589_nm_by_polarisation": {"along b": 1.55, "along a": 1.56, "perpendicular to the ab plane": 1.58}, "birefringence_at_long_wavelengths": 0.03, "birefringence_at_589_nm": 0.031, "abbe_number": 96, "onset_of_direct_absorption_at_1_per_μm_eV": 6.85, "onset_above_band_gap_eV": 2.05, "onset_of_direct_absorption_at_10_per_μm_eV": 10.02, "direct_absorption_at_589_nm_per_μm": 0, "efficiency_of_an_ideal_solar_cell_0.5_μm_thick_by_direct_absorption_percent": 0.0}, "structure": {"cell": {"a": 7.246, "b": 13.168, "c": 12.318, "beta": 125.43}, "sites": [["Na", "4e", 0.0626, 0.2213, 0.0651], ["Ce", "4e", 0.4599, 0.2165, 0.9753], ["P", "4e", 0.0048, 0.5996, 0.2581], ["P", "4e", 0.1203, 0.6148, 0.7354], ["P", "4e", 0.3369, 0.6277, 0.1941], ["P", "4e", 0.422, 0.089, 0.6958], ["O", "4e", 0.0771, 0.5142, 0.7883], ["O", "4e", 0.083, 0.1452, 0.898], ["O", "4e", 0.0949, 0.6226, 0.1697], ["O", "4e", 0.1871, 0.6061, 0.4041], ["O", "4e", 0.1995, 0.1645, 0.2919], ["O", "4e", 0.2156, 0.6895, 0.8458], ["O", "4e", 0.3079, 0.5798, 0.7136], ["O", "4e", 0.3153, 0.7103, 0.1045], ["O", "4e", 0.3381, 0.161, 0.583], ["O", "4e", 0.3453, 0.5224, 0.1321], ["O", "4e", 0.3531, 0.1077, 0.7871], ["O", "4e", 0.4794, 0.132, 0.1607]], "relaxed_in": "r²SCAN+U (U = 1 eV on Ce)", "starting_structure": "a calculated one from the Materials Project"}, "ground_state": {"method": "r²SCAN+U", "program": "dft", "energy_above_hull_meV_per_atom": 0, "magnetic_order": "ferromagnetic", "kind_of_order_is_decided_in_this_method": false}, "notes_on_the_results": {"notes": ["Every transition is moved up by 2.78 eV, which makes the least direct gap 4.81 eV, as in HSE06. That is also its band gap, to within 0.02 eV.", "The transition across r²SCAN+U's least direct gap, at the zone-boundary point k = (0.5, 0, 0), is forbidden or nearly so: its Kane energy 2|p|²/m is under 0.01 eV. No transition at that point up to 3.0 eV higher has a mean Kane energy of 1 eV.", "Direct absorption that is under 1 per μm, but can still matter in a thick piece, begins at the least direct gap of 4.81 eV.", "Some polarisation reaches 1 per μm at 6.77 eV, but from 7.26 to 7.46 eV none does, and only at 7.83 eV do they all. The first polarisation lies at 20° from a and the last at 21° from a, 41° apart. In between, the strongest absorption falls back to 0.17 per μm, at 7.41 eV.", "The shift exceeds the gap that it corrects, so the strength of the absorption near the edge is uncertain. Where that absorption is strong, the index is uncertain too, even at long wavelengths. In a magnet one shift for all transitions is crude, and those within an ion's own shell, which colour many such crystals, are missing. r²SCAN+U misplaces the f levels of Ce, so the transitions from or to them are unreliable.", "A weaker band lies below the main absorption, and the onset at 1 per μm may be either's.", "The remaining notes are on the crystal's structure and ground state.", "The magnetic order is undecided, since the lowest states are too close to rank with confidence."]}, "run_times": {"this_property": ["HSE06 single point with band energies (72 atoms, 6 k-points, bands at 6 k-points, spin-polarised): 26 min on 32 vCPUs (AMD EPYC).", "r²SCAN+U single point with independent-particle optics, 2 runs (72 atoms, 40 k-points, spin-polarised): 12 min (1 k-point for the optics, 148 empty bands) and 2.4 h (255 empty bands, k·p interpolation between the k-points) on 16 vCPUs (AMD EPYC).", "Together these used 55 vCPU-hours."]}}